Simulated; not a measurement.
{"formula": "AgMgAsO4", "space_group": "I-4", "property": "point defect", "of": {"defect": "Li on Mg's site"}, "method": {"name": "r²SCAN supercell at one k-point, searched from several starting structures in PBEsol, relaxed in VASP, given its energies by single points in our DFT code, corrected for its size, and set against HSE06's band edges", "program": "VASP 6.6.1 for the supercells' structures, with our DFT code for their energies, our DFT code for the band edges and the permittivity, and pydefect 0.10.1 for the correction", "known_error": "Twenty-four acceptors' levels were 0.26 eV from measured ones on average, and mostly too deep, and localised holes were up to 0.8 eV too deep; formation energies were 0.5 eV off for Schottky and Frenkel pairs, nearly all in halides, and a like calculation of neutral oxygen vacancies was 0.8 eV off. All those tests but the oxygen vacancies' had VASP's energies for the supercells, and not our DFT code's. The cells weren't relaxed again in our DFT code, which would usually change the energies only slightly. A capture's relaxation and emission peak are more sensitive to that."}, "notes": ["Charges from +1 to −1 were calculated, in a supercell of 56 atoms whose images lie 10.5 Å apart. There, at one mean-value k-point, away from Γ, VASP relaxed ten defect structures with PBEsol, and then, with r²SCAN, the best at each charge that the defect held. A relaxation stops, often at its first step in the second functional, once it is predicted to gain under 4 meV more in the first or 8 meV in the second, and that gain is counted. One that runs out of steps may have up to 50 meV left. The size correction (after Kumagai and Oba) uses a static permittivity of 5.5 to 7.8 by axis.", "The remaining notes are on the crystal's structure and ground state.", "r²SCAN puts Cu's and Ag's filled d levels too high, so such a compound's gap is typically 0.8 to 1.5 eV too narrow, and can close."], "caution": "Some of these results are doubtful; see the notes after them.", "structure": {"cell": {"a": 5.25, "c": 7.857}, "sites": [["Ag", "2a", 0, 0, 0], ["Mg", "2b", 0, 0, 0.5], ["As", "2c", 0, 0.5, 0.25], ["O", "8g", 0.1494, 0.2806, 0.3713]], "relaxed_in": "r²SCAN", "starting_structure": "a calculated one from the Alexandria database"}, "values": {"host_band_gap_eV": 3.52, "stable_charges": [0, -1], "further_charges_may_be_stable": true, "transition_levels": [{"charges": "0/-1", "above_valence_band_eV": 1.59, "below_conduction_band_eV": 1.92, "kind": "hole localised at the defect"}], "formation_energy_with_fermi_level_at_valence_band_top_eV": {"0": 0.86, "-1": 2.45}, "formation_energy_with_fermi_level_in_mid_gap_eV": 0.69, "growth_for_these_energies": {"chemical_potentials_from_elements_at_0_K_eV": {"Li": -3.61, "Mg": -5.69}, "in_equilibrium_with": ["the phases into which the crystal would decompose, in its place", "elemental Ag", "solid AgMg₄(AsO₄)₃ (structure by analogy)", "solid Ag₃AsO₄ (structure by analogy)", "solid MgAs₂O₆ (structure by analogy)", "solid LiMg₄(AsO₄)₃ (structure by analogy)"]}, "unpaired_electrons": {"0": 1, "-1": 0}, "capture_of_a_carrier": {"charge_before": 0, "captures": "electron", "zero_phonon_line_eV": 1.92, "relaxation_energy_eV": 0.95, "mean_phonon_energy_meV": 62, "huang_rhys_factor": 15.3, "classical_barrier_to_nonradiative_capture_eV": 0.25, "emission_peak_if_radiative_eV": 0.98, "emission_width_at_300_K_eV": 0.62}}, "ground_state": {"method": "r²SCAN", "program": "our DFT code", "energy_above_hull_meV_per_atom": 55, "magnetic_order": "none"}, "notes_on_the_results": {"notes": ["Aligned by the mean electrostatic potential, HSE06's valence-band top lies 0.94 eV below r²SCAN's, and its conduction-band bottom 0.45 eV above r²SCAN's, whose gap is 2.12 eV with the supercell's settings. Unless it is said below, a deep level stays put while those edges move, so its depth changes by that edge's shift.", "The formation energies and levels are from single points in our DFT code with r²SCAN, at the same k-point, on the structures that VASP relaxed: the perfect cell's and the defect's at charges of +1 and −1, and also as the trapped hole distorts it. The elements' energies are our DFT code's too, as the chemical potentials are. The structures, the spins, the orbitals that decide which states count and the relaxation that follows a capture are VASP's. So are r²SCAN's own gap and band edges above, and the energy by which the perfect crystal traps a carrier, which therefore compares only roughly with the energies here. Any other structure's energy is VASP's, plus the two codes' difference at the nearest of those charges.", "At the level (0/−1) the hole is localised on a single Ag (one with 4 O neighbours). Its energy is taken from the orbital that it empties, in the distorted cell with that orbital filled, since r²SCAN would spread it out, and moves with the valence-band top from r²SCAN to HSE06. It isn't known whether the defect can turn positive, since no starting structure put a second hole into the first one's distortion.", "At a charge of −1, it has 4 O at 1.95 Å, where Mg had 4 O at 1.95 Å. At a charge of 0 the defect has the localised hole. 73% of its orbital is on one Ag, with 9% on one O nearby. The Ag's 4 bonds to O, of 2.31 to 2.44 Å, shorten by between 0.09 and 0.17 Å.", "By these energies the crystal can't form from O₂ at 1000 K and 1 bar (−1.10 eV for O), so, of the growths that its competing phases allow, the one that needs the least of that gas is taken, whether or not it is the best. These energies put the crystal 55 meV per atom above its competing phases of other formulas, so it is taken as level with them, which narrows the chemical potentials' range or fixes them.", "At a charge of 0 the defect can capture an electron from the conduction-band bottom, which frees 1.92 eV. The atoms then move, by 3.4 amu^½ Å in mass-weighted distance, and give 0.95 eV to phonons, so the emission peaks at 0.98 eV. Of that relaxation, 0.37 eV is the correction for the cell's size, mostly for the ions' polarisation beyond it. The motion and its forces are only those within the cell. By the forces that set off that motion, the phonons' mean energy is 62 meV, and so the Huang–Rhys factor is 15. That makes the band 0.57 eV wide at half its height in the cold, and 0.62 eV at 300 K. The two states' parabolas cross 0.25 eV up, which is the classical barrier to capture without light. Any error in HSE06's gap passes into these energies. Stiff modes rule the phonons' mean energy, so the Huang–Rhys factor is a lower bound. In our tests in GaN, this method's emission peaks were 0.15 to 0.9 eV too low.", "These further numbers aren't settled. A state at a charge of 0 isn't counted, since some of the charge is in a band. If it is counted, then by r²SCAN's own states, at +1, 0 and −1, without the trapped one, (0/−1) lies 0.36 eV above the valence-band top. A carrier in a wide orbital is counted from its band edge there, and moves with it from r²SCAN to HSE06. The energy of so spread a hole depends on the cell. At its one k-point, the perfect crystal's highest filled level lies 0.01 eV below the valence-band top.", "By this method a hole also traps itself in the perfect crystal, by 0.86 eV, so no more than the rest of its depth binds it to the defect.", "With the Fermi level less than 1.07 eV below the conduction-band bottom its energy is below zero, so it would form until it had pushed the Fermi level back. No growth is in equilibrium with so unstable a crystal. Its own atoms' chemical potentials are on average 0.06 eV higher than those that are used, and one element's may be many times that, which would shift the formation energies, but not the levels.", "Only the nearest neighbours are listed, so longer bonds may be left out. HSE06 often makes so wide a gap too narrow, by a few tenths of an eV or, in the widest, by over 2 eV, so levels may lie further from one edge or both than is given, and one just inside the true gap may be missed. The edges' error also passes into the formation energies of charged states, and of those with a shallow or localised carrier."]}, "run_times": {"this_property": ["Our DFT code, r²SCAN single point (7 atoms, 72 k-points): 6 s on 4 vCPUs (AMD EPYC).", "Our DFT code, HSE06 single point with band energies (7 atoms, 5×5×5 k-mesh, bands at 1 k-point): 24 s on 16 vCPUs (AMD EPYC).", "Our DFT code, r²SCAN single point with band energies (7 atoms, 6×6×6 k-mesh, bands at 4 k-points): 8 s on 4 vCPUs (AMD EPYC).", "Our DFT code, r²SCAN DFPT Γ-point phonons, permittivity and Born charges with their ground state (7 atoms, 5×5×5 k-mesh, further k-points of its own for the field's response): 15 s on 16 vCPUs (AMD EPYC).", "pydefect, finite-size charge corrections, 14 runs: 2 to 3 s each on 4 vCPUs (AMD EPYC), summing to 29 s.", "Our DFT code, r²SCAN single point, 4 runs (56 atoms, 1 k-point): from 18 s (charged cell) to 42 s (spin-polarised, charged cell) on 4 vCPUs (Intel Xeon), summing to 1.8 min.", "Our DFT code, r²SCAN single point with band energies (7 atoms, 6×6×6 k-mesh, bands at 18 k-points): 10 s on 4 vCPUs (Intel Xeon).", "Its runs, timed or not, include those on the perfect crystal, and any on an element, but not those behind its hull of competing phases."]}}